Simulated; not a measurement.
{"formula": "BaCeTi2O5", "space_group": "P4/mmm", "property": "relaxed structure and formation energy", "method": {"name": "r²SCAN+U (U = 1 eV on Ce and 1.4 eV on Ti)", "program": "dft", "known_error": "On oxides and halides of Ce and uranium in our tests, it missed measured formation enthalpies by 0.04 eV per atom on average."}, "notes": ["A learned potential took the relaxation's first steps, and DFT finished it. No distortion of lower symmetry was looked for, except any that an order of spins or orbitals brings, so the crystal may be unstable against one.", "The hull is built from a list of measured and predicted phases of these elements, in the same method. Most of those were relaxed by a learned potential and then loosely by DFT, which in a few left the potential's cell as it was.", "The energies of the metals with a U, and of O₂, F₂ and Cl₂, each have a shift that is fitted to measured formation enthalpies.", "The states at the Fermi level are averaged over about 0.1 eV.", "A label such as O1 counts that element's sites, in the structure's order.", "The formation energy is relative to bcc Ba, Ce's fitted energy, Ti's fitted energy and O₂'s fitted energy.", "Our list of phases has no other structure of this formula, so none was compared.", "The electrons with a U may settle in several states, and this is the lowest that a search found in this cell. The moment on Ce is the spin alone, without the orbital moment, which opposes the spin and is usually larger.", "r²SCAN+U can choose the wrong magnetic order, or give one to a crystal that really has none."], "caution": "Some of these results are doubtful; see the notes after them.", "values": {"formation_energy_eV_per_atom": -3.232, "energy_above_hull_meV_per_atom": 31, "band_gap_eV": 0.0, "states_at_fermi_level_per_eV_per_atom": 0.28, "unenhanced_sommerfeld_coefficient_mJ_per_K2_per_mol_of_atoms": 0.65, "density_g_per_cm3": 6.22, "volume_Å3_per_atom": 13.45, "magnetic_order": "antiferromagnetic", "kind_of_order_is_decided_in_this_method": true, "net_moment_μB_per_formula_unit": 0.0, "dimensions_of_bonding": 3, "is_polar": false, "nearest_neighbours_Å": {"Ti–O": 1.99, "Ce–O": 2.6, "Ba–O": 2.81}, "neighbours": {"Ba": "12 O (4 at 2.81 and 8 at 2.93 Å) [BaO₁₂ cuboctahedron]", "Ce": "8 O at 2.60 Å [CeO₈ cube]", "Ti": "5 O (4 at 1.99 and 1 at 2.04 Å) [TiO₅ square pyramid]", "O1": "2 Ti at 2.04 Å (180° apart) and 4 Ba at 2.81 Å", "O2": "2 Ti at 1.99 Å (173° apart), 2 Ce at 2.60 Å and 2 Ba at 2.93 Å"}, "shortest_distances_of_other_pairs_Å": {"Ce–Ti": 3.33, "Ba–Ti": 3.48, "Ti–Ti": 3.57, "Ba–Ce": 3.83, "Ba–Ba": 3.98, "Ce–Ce": 3.98}, "lowest_mixture_of_other_formulas": [{"formula": "CeTiO3", "space_group": "Pnma", "share_of_atoms": 0.556, "formation_energy_eV_per_atom": -3.563, "structure_is_from": "OQMD"}, {"formula": "Ba2TiO4", "space_group": "P2_1/c", "share_of_atoms": 0.389, "formation_energy_eV_per_atom": -3.299, "structure_is_from": "the Materials Project"}, {"formula": "Ti", "share_of_atoms": 0.056}], "energy_above_that_mixture_meV_per_atom": 31}, "structure": {"cell": {"a": 3.977, "c": 7.651}, "sites": [["Ba", "1a", 0, 0, 0], ["Ce", "1b", 0, 0, 0.5], ["Ti", "2h", 0.5, 0.5, 0.2668], ["O", "1c", 0.5, 0.5, 0], ["O", "4i", 0, 0.5, 0.2816]], "relaxed_in": "r²SCAN+U (U = 1 eV on Ce and 1.4 eV on Ti)", "before_relaxation": {"source": "a calculated one, made by putting other elements into a structure from the Materials Project or the Crystallography Open Database and relaxing it with the learned potential PET-OMat", "space_group": "P4/mmm", "cell": {"a": 4.003, "c": 7.545}, "sites": [["Ba", "1a", 0, 0, 0], ["Ce", "1b", 0, 0, 0.5], ["Ti", "2h", 0.5, 0.5, 0.2737], ["O", "1c", 0.5, 0.5, 0], ["O", "4i", 0, 0.5, 0.2893]]}}, "notes_on_the_results": {"notes": ["Through its 12 O, Ba shares faces with 4 Ba, 2 Ce and 8 Ti, and corners with 4 Ba and 8 Ce. Through its 8 O, Ce shares faces with 2 Ba, edges with 4 Ce and 8 Ti, and corners with 8 Ba. Through its 5 O, Ti shares faces with 4 Ba, edges with 4 Ce, and corners with 5 Ti (Ti–O–Ti 173 to 180°).", "The lowest calculated mixture of competing phases rests on the fitted energy of Ti, with which that metal's compounds are usually off by 0.1 eV for each of its atoms, and seldom by over 0.3. Alloys and other metal-rich compounds of Ti are left out in r²SCAN+U, and one of them might lower the mixture.", "In its magnetic order, a distortion shifts atoms by up to 0.03 Å, which is averaged out in the structure that is given.", "Occupations of the f and d shells' natural orbitals, out of 1 for each spin, with U = 1 eV on Ce and 1.4 eV on Ti: Ce, majority 0.96, 0.04 × 2, 0.03, 0.01 × 3 and minority 0.03 × 3, 0.01 × 4; half of Ti, majority 0.39 × 2, 0.35, 0.25, 0.22 and minority 0.30, 0.23, 0.12, 0.11 × 2; half of Ti, majority 0.39, 0.31, 0.25, 0.24 × 2 and minority 0.32, 0.24, 0.15, 0.14 × 2.", "Its electrons could fill whole bands, but these overlap the next by at least 1.38 eV.", "The crystal comes out as a metal with its U, which suits insulators: a U favours moments, and an order of charges or orbitals that would open a gap can be missed."]}, "run_times": {"relaxation_and_ground_state": ["r²SCAN+U single point, 26 runs: from 19 s (18 atoms, 32 k-points, spin-polarised, light settings) to 4.2 min (9 atoms, 784 k-points, spin-polarised) on 4 vCPUs (Intel Xeon), summing to 22 min.", "r²SCAN+U single point, 8 runs (spin-polarised): from 16 s (18 atoms, 108 k-points, light settings) to 84 s (36 atoms, 108 k-points, light settings) on 16 vCPUs (Intel Xeon), summing to 5.0 min.", "r²SCAN+U search for the lowest filling of the orbitals, 2 runs (spin-polarised, light settings): 23 s (18 atoms, 16 k-points) and 68 s (9 atoms, 18 k-points) on 4 vCPUs (Intel Xeon).", "r²SCAN+U relaxation, 5 runs (spin-polarised): from 59 s (9 atoms, 384 k-points, 7 steps) to 5.1 min (18 atoms, 392 k-points, 9 steps) on 16 vCPUs (Intel Xeon), summing to 15 min.", "r²SCAN+U single point with band energies (18 atoms, 392 k-points, bands at 111 k-points, spin-polarised): 2.2 min on 16 vCPUs (Intel Xeon).", "Together these used 7.5 vCPU-hours."]}}